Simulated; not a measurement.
{"formula": "LuAgO2", "space_group": "R-3m", "property": "effective masses", "method": {"name": "r²SCAN without spin–orbit coupling or phonons, as the bare bands' conductivity masses, averaged over each edge's carriers at 300 K", "program": "The DFT code and BoltzTraP2 26.3.1", "known_error": "In our tests against HSE06 with spin–orbit coupling, r²SCAN's mean masses were 8% off for the electrons of 12 semiconductors and 13% off for the holes of nine, which were mostly too light."}, "notes": ["A carrier's mass is the harmonic mean over directions.", "The distance to the next band is the least at one k-point, among the states within 0.1 eV of the edge.", "r²SCAN puts lutetium's filled 4f level too high, so it may form the valence top here or mix into it, where a real crystal's doesn't.", "Coordinates of k are in the reciprocal axes of the conventional cell.", "The remaining notes are on the crystal's structure and ground state.", "r²SCAN puts Cu's and Ag's filled d levels too high, so such a compound's gap is typically 0.8 to 1.5 eV too narrow, and can close."], "structure": {"cell": {"a": 3.4, "c": 18.7}, "sites": [["Ag", "3a", 0, 0, 0], ["Lu", "3b", 0, 0, 0.5], ["O", "6c", 0, 0, 0.1106]], "relaxed_in": "r²SCAN", "starting_structure": "a calculated one from the Materials Project"}, "values": {"electron_mass_mₑ": 0.55, "electron_masses_by_direction_mₑ": {"in the ab plane": 0.83, "along c": 0.32}, "electron_density_of_states_mass_mₑ": 0.59, "effective_density_of_conduction_states_at_300_K_per_cm3": 1.1e+19, "conduction_bottom_at": "Γ", "distance_to_the_next_conduction_band_eV": 3.86, "hole_mass_mₑ": 1.0, "hole_masses_by_direction_mₑ": {"in the ab plane": 0.94, "along c": 1.2}, "hole_density_of_states_mass_mₑ": 4.4, "effective_density_of_valence_states_at_300_K_per_cm3": 2.3e+20, "valence_top_at": "zone-boundary point k = (0.5, 0, 0.5)", "distance_to_the_next_valence_band_eV": 0.59}, "ground_state": {"method": "r²SCAN", "program": "dft", "energy_above_hull_meV_per_atom": 0, "magnetic_order": "none"}, "run_times": {"this_property": ["r²SCAN single point with band energies, 5 runs (4 atoms, 196 k-points): from 5 s (bands at 98 k-points) to 10 s (bands at 320 k-points) on 4 vCPUs (AMD EPYC), summing to 41 s.", "BoltzTraP2, band interpolation and Boltzmann transport (4 atoms, 3 bands, 609 irreducible k-points): 15 s on 4 vCPUs (AMD EPYC).", "Together these used 3.7 vCPU-minutes."]}}